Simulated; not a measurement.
{"formula": "C6H8O5", "space_group": "P2/c", "property": "relaxed structure and formation energy", "method": {"name": "r²SCAN+rVV10", "program": "dft", "known_error": "On molecular and organic crystals with hydrogen in our tests, none with a Hubbard U, it put 14 formation energies 0.1 eV per atom below their measured enthalpies, and made volumes 5% too small, on average. Its competing phases and elements may have used any of our builds. Put on one zero, their energies agreed within 0.13 meV per atom in nine of ten, but about one magnetic run in fifty ended in another state."}, "notes": ["The hull is built from a list of measured and predicted phases of these elements, in the same method. Most of those were relaxed by a learned potential and then loosely by DFT, which in a few left the potential's cell as it was.", "The formation energy leaves out zero-point energy, which matters with so much hydrogen.", "The cohesive energy is relative to free atoms, and not to free molecules.", "An organic compound can lie far above the hull and still keep, since its bonds change only over high barriers.", "The groups are judged by their atoms' distances, and leave out bonds to metals.", "A label such as C1 counts that element's sites, in the structure's order.", "The formation energy is relative to graphite, H₂ molecules and O₂ molecules.", "In a crystal of molecules, the gap in r²SCAN+rVV10 was typically 35 to 45% narrower than by G₀W₀ in our tests."], "values": {"formation_energy_eV_per_atom": -0.611, "energy_above_hull_meV_per_atom": 173, "cohesive_energy_eV_per_atom": 4.78, "band_gap_eV": 3.05, "gap_is_direct": false, "least_direct_gap_eV": 3.26, "density_g_per_cm3": 1.75, "volume_Å3_per_atom": 8.0, "magnetic_order": "none", "covalent_groups_of_non_metals_per_formula_unit": {"C6H6O4": 1, "H2O": 1}, "dimensions_of_bonding": 0, "is_polar": false, "nearest_neighbours_Å": {"H–O": 0.98, "C–H": 1.08, "C–O": 1.37}, "neighbours": {"C1, C2, C5 and C6": "1 O at 1.37 Å and 2 C at 1.39 Å", "C3 and C4": "1 H at 1.08 Å and 2 C at 1.39 Å (C–C–C 121°)", "H1 and H8": "1 O at 0.98 Å, facing 1 O at 1.79 to 1.81 Å (O–H···O 164 to 168°)", "H2, H3, H6 and H7": "1 O at 0.99 Å, facing 1 O at 1.67 to 1.74 Å (O–H···O 168 to 172°)", "H4 and H5": "1 C at 1.08 Å", "O1 and O2": "2 H at 0.98 Å (106° apart)", "O3, O4, O5 and O6": "1 H at 0.99 Å and 1 C at 1.37 Å"}, "lowest_mixture_of_other_formulas": [{"formula": "H2O", "space_group": "R-3", "share_of_atoms": 0.632, "formation_energy_eV_per_atom": -1.067, "structure_is_from": "the Materials Project"}, {"formula": "C", "share_of_atoms": 0.289}, {"formula": "CO2", "space_group": "Pa-3", "share_of_atoms": 0.079, "formation_energy_eV_per_atom": -1.384, "structure_is_from": "the Materials Project"}], "energy_above_that_mixture_meV_per_atom": 173}, "measured": ["Measured at 203 K: a = 13.487 Å, b = 3.647 Å, c = 16.927 Å and β = 128.78° (Jene et al., Acta Crystallographica C, 2001; COD 2012013). The relaxed volume is 6.3% smaller. In the measured cell, the relaxed fractional coordinates put every atom but H within 0.09 Å of its measured place, and every H within 0.24 Å. A measured place of H is often rough, above all where it was found with X-rays, which hardly see H and put it too near the atom that it is bonded to.", "Measured: volume 8.54 Å³/atom (203 K, diffraction)."], "structure": {"cell": {"a": 13.313, "b": 3.52, "c": 16.585, "beta": 128.51}, "sites": [["C", "4g", 0.0614, 0.1204, 0.1008], ["C", "4g", 0.0698, 0.0429, 0.4636], ["C", "4g", 0.13, 0.0752, 0.064], ["C", "4g", 0.3708, 0.4107, 0.9312], ["C", "4g", 0.4333, 0.4455, 0.3951], ["C", "4g", 0.4366, 0.355, 0.0358], ["H", "4g", 0.0555, 0.2011, 0.8096], ["H", "4g", 0.0723, 0.3728, 0.2131], ["H", "4g", 0.2245, 0.0035, 0.4774], ["H", "4g", 0.2315, 0.1403, 0.1138], ["H", "4g", 0.2704, 0.3319, 0.8768], ["H", "4g", 0.2779, 0.3625, 0.2568], ["H", "4g", 0.4293, 0.0936, 0.1373], ["H", "4g", 0.4422, 0.3198, 0.7513], ["O", "2e", 0, 0.6306, 0.25], ["O", "2f", 0.5, 0.8476, 0.25], ["O", "4g", 0.1268, 0.7684, 0.7014], ["O", "4g", 0.1348, 0.0866, 0.4246], ["O", "4g", 0.3714, 0.214, 0.0684], ["O", "4g", 0.3708, 0.3887, 0.2922]], "relaxed_in": "r²SCAN+rVV10", "before_relaxation": {"source": "a measured one from the Crystallography Open Database", "space_group": "P2/c", "cell": {"a": 13.487, "b": 3.647, "c": 16.927, "beta": 128.78}, "sites": [["C", "4g", 0.0607, 0.1185, 0.0989], ["C", "4g", 0.0683, 0.032, 0.4641], ["C", "4g", 0.128, 0.0861, 0.0621], ["C", "4g", 0.3724, 0.4069, 0.9318], ["C", "4g", 0.4339, 0.4465, 0.3971], ["C", "4g", 0.4378, 0.3541, 0.0346], ["H", "4g", 0.059, 0.238, 0.808], ["H", "4g", 0.0765, 0.3379, 0.2036], ["H", "4g", 0.209, 0.0345, 0.47], ["H", "4g", 0.215, 0.1451, 0.1043], ["H", "4g", 0.286, 0.3431, 0.8853], ["H", "4g", 0.2951, 0.3727, 0.2643], ["H", "4g", 0.4249, 0.1191, 0.1235], ["H", "4g", 0.452, 0.279, 0.75], ["O", "2e", 0, 0.612, 0.25], ["O", "2f", 0.5, 0.8507, 0.25], ["O", "4g", 0.1258, 0.7709, 0.698], ["O", "4g", 0.1316, 0.0646, 0.4242], ["O", "4g", 0.3733, 0.2111, 0.0663], ["O", "4g", 0.3728, 0.3924, 0.2953]]}}, "notes_on_the_results": {"notes": ["DFT reaches this structure both by itself and after a learned potential has taken the relaxation's first steps. No distortion of lower symmetry was looked for, except any that an order of spins or orbitals brings, so the crystal may be unstable against one.", "Its volume ends 6% smaller than in the measured structure from which it began. The calculation leaves out thermal and zero-point expansion.", "The strongest bonds, judged by their lengths, form separate C₆H₆O₄ and H₂O groups, and the shortest contact between those is H–O at 1.67 Å. That joins two of one kind of part, and not parts of different kinds. Between atoms other than H it is O–O at 2.65 Å.", "Another structure of this formula, a measured one (COD 4026068) in space group C2, made of separate C₆H₈O₅ molecules, lies 119 meV per atom above the crystal.", "No moments survive from a start with parallel spins.", "The band gap is indirect, from Γ to the zone-boundary point k = (0.5, 0.5, 0). The least direct gap lies at the zone-boundary point k = (0.5, 0.5, 0). Here k is in the reciprocal axes of the conventional cell."]}, "run_times": {"relaxation_and_ground_state": ["The learned potential PET-MAD, first guess at the structure, which DFT may not use (76 atoms): 39 s on 4 vCPUs (AMD EPYC).", "r²SCAN+rVV10 single point, 2 runs (76 atoms, spin-polarised): 11 s (18 k-points) and 11 s (20 k-points) on 16 vCPUs (AMD EPYC).", "r²SCAN+rVV10 relaxation, 3 runs (76 atoms): from 13 s (12 k-points, 8 steps) to 26 s (18 k-points, 10 steps) on 16 vCPUs (AMD EPYC), summing to 60 s.", "r²SCAN+rVV10 single point with band energies, 3 runs (76 atoms, 20 k-points): from 10 s (bands at 26 k-points) to 26 s (bands at 70 k-points) on 16 vCPUs (AMD EPYC), summing to 47 s.", "Together these used 37 vCPU-minutes."]}}